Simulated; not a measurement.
{"formula": "MgZn3Se4", "space_group": "P-43m", "property": "a dopant's or impurity's charge states, levels and formation energy", "of": {"defect": "Ba on Mg's site"}, "series": ["Guests on Mg's site in MgZn3Se4 (P-43m)", "Ba on Mg's site in different crystals"], "results": {"r²SCAN": {"method": {"name": "r²SCAN supercell at one k-point, searched from several starting structures in PBEsol, corrected for its size, and set against HSE06's band edges", "program": "VASP 6.6.1 for the supercells and the alignment of the band edges, and our DFT code for the host's permittivities, gap in HSE06 and competing phases, with our own scripts for the search, the relaxations and the size correction", "known_error": "As it's run here, against 16 measured levels of s and p elements on a site (12 in Si or Ge), this method was 0.09 eV off on average, or 7% of the gap (34% at worst), where guessing mid-gap is 31% off. That passed our mark. It gave no value for 2 more. The tests of the method as it's run here weren't blind: the calculation, and our rules for which values count, were refined after results on those cases had been seen, though nothing was fitted to them. Formation energies were checked only for 8 interstitial 3d metals in Si, and were 0.43 eV (16%) from measured ones on average, and mostly too low.", "formation_energies": "They are VASP's, and aren't shifted to our DFT code's, since no repeat in that code gave one. Only one of the host's elements is set by our DFT code's formation energy of the host. VASP's PAW files here are lighter, and on 247 binary compounds such files' formation energies differed from our DFT code's by 2% on average, but by up to 0.6 eV an ion in oxides."}, "values": {"stable_charges": null, "transition_levels": null, "formation_energy_with_fermi_level_at_valence_band_top_eV": null, "formation_energy_with_fermi_level_in_mid_gap_eV": null}}, "HSE06": {"method": {"name": "HSE06 supercell at one k-point, with the atoms relaxed from where r²SCAN left them after a search in PBEsol, and corrected for its size", "program": "Our DFT code, after the semilocal runs in VASP 6.6.1, with our own scripts for the search, the relaxations and the size correction", "known_error": "As it's run here, against 18 measured levels of s and p elements on a site (13 in Si or Ge), this method was 0.08 eV off on average, or 9% of the gap (36% at worst), and mostly too high, where guessing mid-gap is 32% off. That passed our mark. The tests of the method as it's run here weren't blind: the calculation, and our rules for which values count, were refined after results on those cases had been seen, though nothing was fitted to them."}, "values": {"stable_charges": null, "transition_levels": null}}, "DD-RSH-CAM": {"method": {"name": "DD-RSH-CAM supercell at one k-point, with the atoms relaxed from where r²SCAN left them after a search in PBEsol, and corrected for its size", "program": "Our DFT code, after the semilocal runs in VASP 6.6.1, with our own scripts for the search, the relaxations and the size correction", "known_error": "As it's run here, against 16 measured levels of s and p elements on a site (13 in Si or Ge), this method was 0.10 eV off on average, or 10% of the gap (42% at worst), and mostly too high, where guessing mid-gap is 31% off. That passed our mark. It gave no value for 2 more. The tests of the method as it's run here weren't blind: the calculation, and our rules for which values count, were refined after results on those cases had been seen, though nothing was fitted to them."}, "values": {"stable_charges": null, "transition_levels": null}}}, "agreement": "No functional gave this defect settled charges or levels, so there are none to compare.", "explaining_quantities": {"about": "These are for the first supercell, and the charges that came out stable, except those whose energy is only an estimate. Each functional relaxes from the last one's structure, and stops once it's predicted to gain under 8 meV more (16 in r²SCAN, after its first step), so distances may be a few hundredths of an Å off its own minimum, or still the last one's. One k-point can split bonds that should be equal, by as much as 6% for a soft centre in a narrow gap, and so a splitting of that size doesn't show a real distortion. A guest's move off its site may be false too. Orbitals are Kohn–Sham ones at the supercell's one k-point, which misses the band edges, and count from that functional's own valence-band top with no correction for the cell's charge, so they aren't transition levels. The nearest atoms needn't all be bonded.", "host_band_edges_on_r²SCAN's_structure_with_the_mean_potentials_aligned": {"r²SCAN": {"valence_band_top_eV": 0.0, "conduction_band_bottom_eV": 2.12}, "HSE06": {"valence_band_top_eV": -0.35, "conduction_band_bottom_eV": 2.29}}, "r²SCAN": {"moments_and_shares": "within VASP's atomic spheres", "nearest_atoms_of_the_replaced_atom_Å": {"Se": [2.54, 2.54, 2.54, 2.54]}, "by_charge": {"+1": {"is_settled": false, "nearest_atoms_Å": {"Se": [2.95, 3.0, 3.01, 3.02]}, "guest_off_its_site_Å": 0.45, "largest_move_of_a_host_atom_Å": 0.84, "percent_of_the_trapped_carrier_on_the_guest": 6}, "0": {"is_settled": false, "nearest_atoms_Å": {"Se": [2.98, 2.98, 3.0, 3.0]}, "guest_off_its_site_Å": 0.1, "largest_move_of_a_host_atom_Å": 0.49, "the_cell's_moment_μB": 0, "highest_filled_orbital": {"eV": -0.08, "percent_on_the_guest": 4}, "lowest_empty_orbital": {"eV": 3.48, "percent_on_the_guest": 1}}}}, "HSE06": {"moments_and_shares": "Hirshfeld's and Voronoi's, in our DFT code", "nearest_atoms_of_the_replaced_atom_Å": {"Se": [2.54, 2.54, 2.54, 2.54]}, "by_charge": {"+1": {"is_settled": false, "nearest_atoms_Å": {"Se": [2.94, 2.95, 3.01, 3.04]}, "guest_off_its_site_Å": 0.66, "largest_move_of_a_host_atom_Å": 0.78, "the_cell's_moment_μB": 1, "moment_on_the_guest_μB": 0.06, "highest_filled_orbital": {"eV": -0.24, "percent_on_the_guest": 6}, "lowest_empty_orbital": {"eV": 0.44, "percent_on_the_guest": 6}}, "0": {"is_settled": false, "nearest_atoms_Å": {"Se": [2.97, 2.97, 2.99, 2.99]}, "guest_off_its_site_Å": 0.1, "largest_move_of_a_host_atom_Å": 0.48, "the_cell's_moment_μB": 0, "highest_filled_orbital": {"eV": -0.12, "percent_on_the_guest": 5}, "lowest_empty_orbital": {"eV": 4.09, "percent_on_the_guest": 2}}}}, "DD-RSH-CAM": {"moments_and_shares": "Hirshfeld's and Voronoi's, in our DFT code", "nearest_atoms_of_the_replaced_atom_Å": {"Se": [2.53, 2.53, 2.53, 2.53]}, "by_charge": {"+1": {"is_settled": false, "nearest_atoms_Å": {"Se": [2.97, 3.0, 3.0, 3.01]}, "guest_off_its_site_Å": 0.5, "largest_move_of_a_host_atom_Å": 0.92, "the_cell's_moment_μB": 1, "moment_on_the_guest_μB": 0.07, "highest_filled_orbital": {"eV": -0.22, "percent_on_the_guest": 4}, "lowest_empty_orbital": {"eV": 1.04, "percent_on_the_guest": 7}}, "0": {"is_settled": false, "nearest_atoms_Å": {"Se": [2.97, 2.97, 2.98, 2.98]}, "guest_off_its_site_Å": 0.09, "largest_move_of_a_host_atom_Å": 0.49, "the_cell's_moment_μB": 0, "highest_filled_orbital": {"eV": -0.09, "percent_on_the_guest": 5}, "lowest_empty_orbital": {"eV": 4.81, "percent_on_the_guest": 3}}}}}, "structure": {"host": {"relaxed_in": "r²SCAN", "relaxed_by": "our DFT code", "cell": {"a": 5.738}, "sites": [["Mg", "1a", 0, 0, 0], ["Zn", "3c", 0, 0.5, 0.5], ["Se", "4e", 0.2562, 0.2562, 0.2562]], "starting_structure": "an ordered model of a disordered alloy, made by putting other elements into a structure from the Materials Project or the Crystallography Open Database and relaxing it with the learned potential PET-OMat"}, "defect_in_r²SCAN": {"supercell_vectors_Å": [[-5.738, -5.738, 5.738], [-5.738, 5.738, 5.738], [-5.738, 0.0, -11.475]], "the_16_nearest_atoms_from_the_guest_by_charge_Å": {"+1, not settled": [["Se", 1.8, 1.59, 1.72], ["Se", -1.86, 1.3, -1.95], ["Se", -1.81, -2.0, 1.33], ["Se", 1.36, -1.96, -1.86], ["Zn", -0.22, 2.72, 2.78], ["Zn", 2.87, 2.7, -0.3], ["Zn", 2.84, -0.43, 2.76], ["Zn", -3.13, 2.58, -0.3], ["Zn", -3.11, -0.38, 2.61], ["Zn", -0.2, 2.57, -3.19], ["Zn", 2.68, -0.39, -3.17], ["Zn", -0.21, -3.28, 2.62], ["Zn", 2.69, -3.25, -0.3], ["Se", -1.62, 3.91, 1.17], ["Se", -1.63, 1.11, 3.95], ["Se", 1.26, 3.9, -1.68]], "0, not settled": [["Se", 1.78, 1.65, 1.73], ["Se", -1.74, 1.64, -1.78], ["Se", -1.66, -1.85, 1.67], ["Se", 1.68, -1.82, -1.69], ["Zn", 0.04, 2.85, 2.93], ["Zn", -2.93, 2.86, -0.04], ["Zn", -2.91, -0.15, 2.88], ["Zn", 0.0, 2.86, -2.97], ["Zn", 2.98, 2.86, 0.0], ["Zn", 2.94, -0.14, -2.92], ["Zn", 2.97, -0.09, 2.94], ["Zn", -2.93, -0.1, -2.98], ["Zn", -2.93, -3.07, -0.01], ["Zn", 0.02, -3.07, 2.93], ["Zn", 2.96, -3.05, -0.04], ["Zn", 0.02, -3.07, -2.96]]}}}, "notes": {"on all the methods": ["Charges from +4 to −2 were calculated, in a supercell of 48 atoms whose images lie 9.9 Å apart. There, at one mean-value k-point, away from Γ, VASP relaxed 27 defect structures with PBEsol, and then, with r²SCAN, the best at each charge that the defect held. A relaxation stops, often at its first step in the second functional, once it is predicted to gain under 4 meV more in the first or 8 meV in the second (16 after its first step), and that gain is counted. One that runs out of steps may have up to 50 meV left. The size correction (after Kumagai and Oba) uses a static permittivity of 8.8.", "At a charge of +2 and −2 at least one starting structure didn't settle, or moved atoms too far out for this cell, and is left out.", "An electron that might trap itself beside it wasn't sought.", "Only the nearest neighbours are listed, so longer bonds may be left out.", "Every value leaves out spin–orbit coupling, which in r²SCAN narrows the host's gap by 0.12 eV (6%).", "The host was relaxed with its symmetry kept. On a coarser k-mesh that both codes took, VASP's gap with the supercell's PAW files differs from our DFT code's in HSE06 by −0.017 eV (−0.7%), and in DD-RSH-CAM by −0.040 eV (−1.2%).", "DD-RSH-CAM's share of exact exchange comes from the electronic permittivity in r²SCAN, and wasn't made self-consistent. Fitted to the screening in the random-phase approximation on r²SCAN's bands, its inverse range is 1.21 Å⁻¹.", "The search can miss a lower structure. In the quickest 59 settled defects of a random sample, twelve further random starting structures at each charge that they held lowered the least energy at some Fermi level by over 0.1 eV in 8, in r²SCAN's first supercell, and by up to 1.3 eV (26% of that gap). This record's search had no such random structures.", "To scale any error here, 0.1 eV is 3.8% of this crystal's gap in HSE06. The tests and other runs of ours that the methods' notes cite mostly used earlier builds of the programs."], "on r²SCAN": ["The band edges are HSE06's, by our DFT code, 2.6 eV apart, with the top placed by VASP. Aligned by the mean electrostatic potential, HSE06's valence-band top lies 0.35 eV below r²SCAN's, and its conduction-band bottom 0.17 eV above r²SCAN's, whose gap is 2.12 eV with the supercell's settings. Unless it is said below, a deep level stays put while those edges move, so its depth changes by that edge's shift.", "The defect's levels aren't settled, since at a charge of +2 a rearrangement reached the far half of the cell. Started from the same rearrangement, the perfect supercell gains nothing that matters in PBEsol, so the rearrangement is the defect's own, and reaches too far for this cell.", "The study goes on without counting those runs of the defect, so none of the numbers below is settled. As the Fermi level rises through the gap, the defect's charge goes from +1 to 0. (+1/0) lies 0.29 eV above the valence-band top and 2.35 eV below the conduction-band bottom: its hole traps itself on a single Se (one with 1 Ba and 3 Zn neighbours). That comes from the closed shell's own orbital, counted from the band edge, which avoids the self-interaction that spreads such a carrier. This level moves with that edge, so HSE06's shift is no part of its depth. This study doesn't try the perfect crystal, which may trap a hole as deeply by itself.", "At a charge of 0, it has 4 Se at 2.99 Å, where Mg had 4 Se at 2.55 Å. At a charge of +1 the defect has the trapped hole. 52% of its orbital is on one Se, with 10% on another Se and 6% on one Ba nearby. The first Se's 3 bonds to Zn, of 2.43 Å, lengthen by between 0.08 and 0.12 Å, and its bond to Ba, of 2.98 Å, shortens by 0.03 Å. The Se moves 0.22 Å relative to those neighbours.", "Formation energy, not settled: 2.18 eV with the Fermi level in mid-gap (1.89 eV at the valence-band top and 2.18 eV at the conduction-band bottom), under the conditions of growth that favour the defect most, with chemical potentials, counted from the elements at 0 K, of −4.69 eV for Ba and −2.86 eV for Mg, in equilibrium with solid ZnSe from the Materials Project, solid MgSe from the Materials Project and solid Ba₂ZnSe₃ from the Materials Project. These energies put the crystal 14 meV per atom above its competing phases of other formulas, which is within the functional's error, so it is taken as level with them, which narrows the chemical potentials' range or fixes them.", "At a charge of +1 the defect can capture an electron from the conduction-band bottom, which frees 2.35 eV. Its luminescence isn't settled, since its levels aren't, so these numbers are only for information. The atoms then move, by 6.4 amu^½ Å in mass-weighted distance, and give 0.29 eV to phonons, so the emission peaks at 2.06 eV. Of that relaxation, 0.09 eV is the correction for the cell's size, mostly for the ions' polarisation beyond it. The motion and its forces are only those within the cell. By the forces that set off that motion, the phonons' mean energy is 20 meV, and so the Huang–Rhys factor is 15. That makes the band 0.18 eV wide at half its height in the cold, and 0.30 eV at 300 K. The two states' parabolas cross 3.6 eV up, which is the classical barrier to capture without light. Any error in HSE06's gap passes into these energies.", "These further numbers aren't settled. Another state at a charge of +2 isn't counted, since a rearrangement reached the far half of the cell. If it is counted, then by r²SCAN's own states, at +4, +3, +2, +1, 0, −1 and −2, without the trapped one, the uncounted state at a charge of +2 misses being stable by 0.11 eV.", "The chemical potentials rest on energies at 0 K in r²SCAN, by our DFT code, of the elements, the host and any competing phases, each relaxed within its symmetry and searched for lower magnetic states in small cells. Those phases were picked from lists of known and predicted crystals by earlier calculations and learned potentials' estimates, so one may have been missed. Unmeasured cells that seem to be only the host with a little of the guest weren't counted.", "The formation energy depends only on the difference between the two chemical potentials, and other pairs may give the same."], "on HSE06": ["The defect's levels aren't settled, since at a charge of +2 a rearrangement reached the far half of the cell. Started from the same rearrangement, the perfect supercell gains nothing that matters in PBEsol, so the rearrangement is the defect's own, and reaches too far for this cell. The study goes on without counting those runs of the defect, so none of the numbers below is settled.", "Our DFT code then relaxed the perfect cell and nine of the defect's structures in HSE06, on the same lattice. The perfect cell's atoms hardly moved. The valence-band top and the gap of 2.64 eV are HSE06's by our DFT code for the crystal's own cell, whose atoms were relaxed likewise, but on a k-mesh and with its symmetry kept. That hardly changed the gap.", "At each structure's end our DFT code searched for a lower electronic state, with the net spin free. The atoms were held in that search, so it can miss a state that is lower only once they have moved. At a charge of +4 the state that counts is that search's, with opposed moments and no net spin, and lies 0.20 eV below the state with no net spin from which the search began, which is part of its gain on relaxing. At a charge of +2 the state that counts is that search's, with opposed moments and no net spin, and lies 0.04 eV below the state with two unpaired electrons from which the search began, which is part of its gain on relaxing.", "As the Fermi level rises through the gap, the defect's charge goes from +1 to 0. (+1/0) lies 0.03 eV above the valence-band top and 2.61 eV below the conduction-band bottom.", "Counting from the valence-band top, the study from r²SCAN's energies, in the same gap, has (+1/0) at 0.29 eV. That study's energy at a charge of +1 isn't plain r²SCAN's, whose self-interaction tends to spread a carrier. The trapped hole's energy is taken from its orbital, as calculated in the same structure without that carrier.", "At a charge of 0, it has 4 Se at 2.98 Å, where Mg had 4 Se at 2.55 Å. At a charge of +1, with one unpaired electron and 59% of the atoms' spin on two Se, it has 4 Se at 2.94 to 3.04 Å, where Mg had 4 Se at 2.55 Å, and lies 0.7 Å off the site, and 2 Se atoms have moved 0.7 to 0.8 Å away from the defect's site.", "The defect's own relaxation in HSE06 gained 0.24 eV at +4, 0.03 eV at +3, 0.20 eV at +2, 0.03 eV at +1, 0.01 eV at 0, 0.03 eV at −1 and 0.04 eV at −2.", "These further numbers aren't settled. Another state at a charge of +2 isn't counted, since a rearrangement reached the far half of the cell before the hybrid's own relaxation. If it is counted, then by HSE06's own states, at +4, +3, +2, +1, 0, −1 and −2, (+2/0) lies 0.10 eV above the valence-band top."], "on DD-RSH-CAM": ["The defect's levels aren't settled, since at a charge of +2 a rearrangement reached the far half of the cell. Started from the same rearrangement, the perfect supercell gains nothing that matters in PBEsol, so the rearrangement is the defect's own, and reaches too far for this cell. The study goes on without counting those runs of the defect, so none of the numbers below is settled.", "Our DFT code then relaxed the perfect cell and ten of the defect's structures in DD-RSH-CAM, on the same lattice. The perfect cell's atoms moved by up to 0.02 Å, which gained 0.03 eV, and the defect's structures were given the same moves beforehand. The valence-band top and the gap of 3.37 eV are DD-RSH-CAM's by our DFT code for the crystal's own cell, whose atoms were relaxed likewise, but on a k-mesh and with its symmetry kept. That widened the gap by 0.01 eV. DD-RSH-CAM's share of exact exchange falls from 100% at short range to 17% at long range, which is the inverse of the crystal's electronic permittivity, and is half way between at 0.4 Å.", "At each structure's end our DFT code searched for a lower electronic state, with the net spin free. The atoms were held in that search, so it can miss a state that is lower only once they have moved. At a charge of +4 the state that counts is that search's, with opposed moments and no net spin, and lies 0.27 eV below the state with no net spin from which the search began, which is part of its gain on relaxing. At a charge of +2 the state that counts is that search's, with opposed moments and no net spin, and lies 0.05 eV below the state with two unpaired electrons from which the search began, which is part of its gain on relaxing.", "As the Fermi level rises through the gap, the defect's charge goes from +1 to 0. (+1/0) lies 0.34 eV above the valence-band top and 3.03 eV below the conduction-band bottom.", "Counting from the valence-band top, the study from r²SCAN's energies, in HSE06's gap of 2.6 eV, has (+1/0) at 0.29 eV. That puts (+1/0) 2.35 eV below HSE06's conduction-band bottom. That study's energy at a charge of +1 isn't plain r²SCAN's, whose self-interaction tends to spread a carrier. The trapped hole's energy is taken from its orbital, as calculated in the same structure without that carrier.", "At a charge of 0, it has 4 Se at 2.98 Å, where Mg had 4 Se at 2.53 Å. At a charge of +1, with one unpaired electron and 52% of the atoms' spin on one Se, it has 4 Se at 2.97 to 3.01 Å, where Mg had 4 Se at 2.53 Å, and lies 0.5 Å off the site, and one Se atom has moved 0.9 Å away from the defect's site.", "The defect's own relaxation in DD-RSH-CAM gained 0.34 eV at +4, 0.04 eV at +3, 0.28 eV at +2, 0.02 eV at +1, 0.00 eV at 0, 0.14 eV at −1 and 0.06 eV at −2.", "At a charge of +1 the defect can capture an electron from the conduction-band bottom, which frees 3.03 eV. Its luminescence isn't settled, since its levels aren't, so these numbers are only for information. The atoms then move, by 7.3 amu^½ Å in mass-weighted distance, and give 0.35 eV to phonons, so the emission peaks at 2.69 eV. Of that relaxation, 0.07 eV is the correction for the cell's size, mostly for the ions' polarisation beyond it. The motion and its forces are only those within the cell. By the forces that set off that motion, the phonons' mean energy is 20 meV, and so the Huang–Rhys factor is 17. That makes the band 0.20 eV wide at half its height in the cold, and 0.32 eV at 300 K. The two states' parabolas cross 5.2 eV up, which is the classical barrier to capture without light. Any error in DD-RSH-CAM's gap passes into these energies.", "These further numbers aren't settled. Another state at a charge of +2 isn't counted, since a rearrangement reached the far half of the cell before the hybrid's own relaxation. If it is counted, then by DD-RSH-CAM's own states, at +4, +3, +2, +1, 0, −1 and −2, (+2/0) lies 0.40 eV above the valence-band top."]}, "run_times": ["HSE06 single point, with a search for lower states, in our DFT code (48 atoms): 113 s on 8 vCPUs (AMD EPYC).", "HSE06 relaxation, with a search for lower states, in our DFT code, 11 runs (48 atoms): 54 to 1,020 s each on 8 vCPUs (AMD EPYC, Intel Xeon).", "HSE06 band edges of the host in our DFT code (8 atoms): 8 s on 16 vCPUs (AMD EPYC).", "HSE06 relaxation of the host's own cell in our DFT code (8 atoms): 14 s on 8 vCPUs (AMD EPYC).", "HSE06 band edges of the host in our DFT code (8 atoms): 13 s on 8 vCPUs (AMD EPYC).", "DD-RSH-CAM single point, with a search for lower states, in our DFT code, 2 runs (48 atoms): 89 to 151 s each on 8 vCPUs (AMD EPYC).", "DD-RSH-CAM relaxation, with a search for lower states, in our DFT code, 12 runs (48 atoms): 108 to 1,740 s each on 8 vCPUs (AMD EPYC, Intel Xeon).", "DD-RSH-CAM band edges of the host in our DFT code (8 atoms): 13 s on 16 vCPUs (AMD EPYC).", "DD-RSH-CAM relaxation of the host's own cell in our DFT code (8 atoms): 32 s on 8 vCPUs (Intel Xeon).", "DD-RSH-CAM band edges of the host in our DFT code (8 atoms): 18 s on 8 vCPUs (Intel Xeon)."]}